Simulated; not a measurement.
{"formula": "C9H11NO5", "space_group": "P2_1", "property": "orbital make-up of the electronic states", "method": {"name": "r²SCAN+rVV10, with Löwdin's projections of the states", "program": "our DFT code", "known_error": "In our tests on 61 crystals, our DFT code and VASP agreed within 0.05 eV on a centre and 1 point on a share nine times in ten, but another choice of orbitals often changes a share by 10 to 60% of itself, and typically moves a centre by 0.1 eV, or by 0.3 for an early metal's d and 0.7 for a metal's p."}, "notes": ["Our DFT code projects the states on free atoms' orbitals, made orthogonal by Löwdin's method, and our own script averages over energy, so counts and shares are approximate.", "A shell's centre is the mean energy of the middle 80% of its filled states, over all its element's atoms, and its marks are the means around their 10% and 90% points. Its count includes its share of the bonds, so a formally empty shell has one too.", "Energies are from the valence-band top, and states are counted down to −12 eV. A shell may have gaps between its marks, so its centre is a mean and needn't be a level. Weight in a distant band can pull a mark far out, and the centre too.", "The shares of the highest filled and the lowest empty state are means over any states that are degenerate with them. Those within 0.3 eV can differ, since a flatter band nearby can outweigh that state.", "The rest of the states lies in shells that aren't named, such as most elements' outer s, or in no orbital, as between the atoms.", "The remaining notes are on the crystal's structure and ground state.", "In a crystal of molecules, the gap in r²SCAN+rVV10 was typically 35 to 45% narrower than by G₀W₀ in our tests."], "caution": "Some of these results are doubtful; see the notes after them.", "values": {"filled_shells": {"C 2p": {"electrons_per_atom": 2.5, "centre_eV": -5.41, "lower_mark_eV": -9.2, "upper_mark_eV": -2.2}, "H 1s": {"electrons_per_atom": 0.7, "centre_eV": -5.25, "lower_mark_eV": -9.5, "upper_mark_eV": -1.9}, "O 2p": {"electrons_per_atom": 4.4, "centre_eV": -3.7, "lower_mark_eV": -7.8, "upper_mark_eV": -1.1}, "N 2p": {"electrons_per_atom": 3.5, "centre_eV": -4.84, "lower_mark_eV": -10.4, "upper_mark_eV": -0.2}}, "shares_within_0.3_eV_of_the_valence_band_top_percent": {"N 2p": 40, "O 2p": 29, "C 2p": 19, "H 1s": 9, "the rest": 4}, "shares_within_0.3_eV_of_the_conduction_band_bottom_percent": {"C 2p": 50, "O 2p": 33, "H 1s": 8, "N 2p": 1, "the rest": 8}, "shares_of_the_highest_filled_state_percent": {"N 2p": 41, "O 2p": 29, "C 2p": 18, "H 1s": 9, "the rest": 4}, "shares_of_the_lowest_empty_state_percent": {"C 2p": 48, "O 2p": 31, "H 1s": 10, "N 2p": 1, "the rest": 9}}, "structure": {"cell": {"a": 8.132, "b": 6.168, "c": 9.223, "beta": 108.49}, "sites": [["C", "2a", 0.02, 0, 0.1683], ["C", "2a", 0.0319, 0.7889, 0.2546], ["C", "2a", 0.1032, 0.2761, 0.5579], ["C", "2a", 0.1427, 0.6222, 0.8829], ["C", "2a", 0.1665, 0.7885, 0.4147], ["C", "2a", 0.2921, 0.3, 0.8211], ["C", "2a", 0.3007, 0.5439, 0.8472], ["C", "2a", 0.4394, 0.4052, 0.3052], ["C", "2a", 0.4444, 0.2149, 0.775], ["H", "2a", 0.0575, 0.6596, 0.1837], ["H", "2a", 0.1419, 0.0845, 0.185], ["H", "2a", 0.1358, 0.7956, 0.9019], ["H", "2a", 0.2412, 0.6395, 0.4372], ["H", "2a", 0.25, 0.9302, 0.4359], ["H", "2a", 0.2968, 0.2161, 0.9273], ["H", "2a", 0.306, 0.6263, 0.7442], ["H", "2a", 0.3104, 0.448, 0.2308], ["H", "2a", 0.4184, 0.5868, 0.9394], ["H", "2a", 0.4576, 0.46, 0.4214], ["H", "2a", 0.4593, 0.2309, 0.3037], ["O", "2a", 0.0667, 0.7959, 0.5203], ["O", "2a", 0.0892, 0.4896, 0.9889], ["O", "2a", 0.2154, 0.2844, 0.4965], ["O", "2a", 0.4297, 0.0019, 0.7496], ["O", "2a", 0.4325, 0.8235, 0.2273], ["N", "2a", 0.127, 0.2439, 0.7091]], "relaxed_in": "r²SCAN+rVV10", "starting_structure": "a measured one from the Crystallography Open Database"}, "ground_state": {"method": "r²SCAN+rVV10", "program": "our DFT code", "energy_above_hull_meV_per_atom": 261, "magnetic_order": "none"}, "notes_on_the_results": {"notes": ["What a shell has below the lowest energy that is counted, as in the 2s bands of N, O and F, is left out, so its count can be short. That limit may run through a band here, so the marks and centres of N 2p may depend on it."]}, "run_times": {"this_property": ["Our DFT code, r²SCAN+rVV10 single point with density of states (52 atoms, 48 k-points, 504-point k-mesh for the density of states): 2.5 min on 16 vCPUs (AMD EPYC)."]}}